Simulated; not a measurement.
{"formula": "YSb", "space_group": "Fm-3m", "property": "the thermal expansion, the Grüneisen parameter, and the volume and bulk modulus when warm", "method": {"name": "quasi-harmonic phonons, starting from the crystal as relaxed in r²SCAN+rVV10", "program": "The DFT code; the learned potential PET-OMAD; the learned potential PET-MAD; the learned potential PET-OMat", "settings": {"functional": "PBEsol", "axes": false}, "run_in": "PBEsol", "by_quantity": ["bulk modulus: PBEsol, Reuss's bound at 300 K, on the crystal relaxed again in that", "Grüneisen parameter, linear thermal expansion: PBEsol, quasi-harmonic to first order, at 300 K, on the crystal relaxed again in that", "heat capacity: PBEsol, quasi-harmonic to first order, at constant pressure, with the electrons' part, if any, at 300 K, on the crystal relaxed again in that", "mean linear thermal expansion: PBEsol, quasi-harmonic to first order, on the crystal relaxed again in that"], "in_general": "Phonons at a few wavevectors are calculated with the crystal pulled and pushed, after relaxing it in the chosen functional. Grüneisen's relation gives the expansion, at the volume of 0 K. Further anharmonicity and magnetic disorder are left out. For 50 simple crystals at 300 K, PBEsol and r²SCAN were typically 5–10% off measurement, and one time in ten a quarter off (Adachi, 2009; Corruccini and Gniewek, 1961; others). The DFT code gives the forces and stresses. Our own scripts take the compliance and the phonons by finite differences, and sum over the modes. Learned potentials, on structures that they relaxed, usually guide the choice of wavevectors and swelling.", "caveats": ["Learned potentials only chose its wavevectors and screened its stability.", "This first-order formula was chosen here over the full quasi-harmonic one because it matched measured expansions better, and this crystal may have been among those compared."]}, "structure": {"cell": {"a": 6.184}, "sites": [["Y", "4a", 0, 0, 0], ["Sb", "4b", 0.5, 0.5, 0.5]], "relaxed_in": "r²SCAN+rVV10", "starting_structure": "a measured one from the Crystallography Open Database"}, "values": {"mean_linear_thermal_expansion_at_300_K_by_PBEsol_in_10⁻⁶/K": 10.1, "mean_linear_thermal_expansion_from_300_to_1000_K_by_PBEsol_in_10⁻⁶/K": 10.3, "mean_Grüneisen_parameter_at_300_K_by_PBEsol": 1.39, "thermal_pressure_coefficient_at_300_K_by_PBEsol_in_MPa/K": 1.96, "Reuss_bulk_modulus_at_300_K_by_PBEsol_in_GPa": "63.4 (and 65.5 at 0 K without vibrations)", "heat_capacity_at_constant_pressure_at_300_K_by_PBEsol_in_J/(K·mol_of_atoms)": 24.5, "volume_at_300_K_with_vibrations_by_PBEsol_in_Å³_per_atom": "28.89 (and 28.61 without them)", "mean_linear_thermal_expansion_at_300_K_in_the_full_quasi-harmonic_approximation_by_PBEsol_in_10⁻⁶/K": 10.6, "share_of_the_positive_part_of_the_expansion_at_300_K_that_modes_with_a_negative_Grüneisen_parameter_cancel_by_PBEsol_in_%": 1}, "notes_on_the_results": {"notes": ["Thermal expansion, quasi-harmonic to first order, in the DFT code with PBEsol, after relaxing the crystal again in that method, to 28.61 Å³ per atom. The phonons are frozen waves at 5 special wavevectors, in supercells of up to 8 atoms, with the crystal pulled and pushed by up to 0.8%. The wavevectors were chosen by the learned potentials PET-OMAD and PET-MAD, which give 11.4 and 13.8 × 10⁻⁶/K for the mean coefficient, on structures that the potentials relaxed and DFT didn't. In our tests such a set typically missed a denser one's mean coefficient by 1%, and one time in ten by 4%.", "At 300 K the mean linear coefficient is 10.1 × 10⁻⁶/K. The mean coefficient is 7.4 at 100 K, 9.6 at 200 K, 10.2 at 400 K, 10.3 at 500 K, 10.4 at 700 K, 10.4 at 1000 K and 10.4 at 1300 K, and averages 10.3 from 300 to 1000 K. The modes and the stiffness are kept as at 0 K, so a real crystal's coefficient usually rises further when hot.", "At 300 K the coefficient is the mean Grüneisen parameter, 1.39, times the heat capacity, 1.40 J/(K cm³), over three times the bulk modulus, 64.8 GPa by Reuss's bound, all at the volume that zero-point motion gives at 0 K. The first two multiply to the thermal pressure coefficient, by which the pressure rises at fixed volume: 1.96 MPa/K. The full quasi-harmonic approximation, which lets the crystal soften as it swells and here, as a simplification, takes each frequency as a straight line in the strain, gives 10.6 × 10⁻⁶/K, which is no surer.", "The lowest third of the modes, at 76 cm⁻¹ on average and with 58% of their kinetic energy on Sb, have a Grüneisen parameter of 0.69, and add 1.7 × 10⁻⁶/K to the mean coefficient. For the middle third (133 cm⁻¹, 56% on Sb) those are 1.67 and 4.0, and for the highest (168 cm⁻¹, 65% on Y) 1.86 and 4.4. In our test, a finer set of wavevectors typically moved such a parameter by under 0.1, but by up to 0.4, and a frequency by up to 6%. Modes with a negative Grüneisen parameter cancel 1% of what the rest adds.", "Zero-point motion changes the static crystal's volume by +0.32%, and warming to 300 K by a further +0.66%, which makes 28.89 Å³ per atom. That takes the bulk modulus from the static crystal's 65.5 GPa to 63.4. The heat capacity at 300 K is 24.2 J/(K·mol of atoms) at constant volume, and 24.5 at constant pressure. Of each, 0.1 is the electrons'.", "The calculated modes' frequencies follow, in cm⁻¹ at the volume of 0 K, with each one's Grüneisen parameter under an even pressure in brackets. At q = (1/4, 1/4, 1/4), which stands for 12.5% of the zone: 2 × 68 (1.82), 89 (1.16), 2 × 157 (1.94), 180 (1.28). At q = (1/2, 0, 0), which stands for 12.5% of the zone: 2 × 45 (−0.10), 122 (1.92), 148 (1.35), 2 × 169 (1.99). At q = (3/4, 1/4, 1/4), which stands for 37.5% of the zone: 87 (1.21), 94 (0.97), 102 (0.77), 153 (2.11), 161 (2.08), 174 (1.75). At q = (1/2, 1/2, 0), which stands for 25.0% of the zone: 60 (−0.27), 116 (2.06), 132 (1.81), 134 (1.37), 161 (1.40), 172 (2.04). At W, which stands for 12.5% of the zone: 2 × 70 (−0.12), 130 (1.42), 147 (1.81), 2 × 172 (2.12). Here q is in the reciprocal axes of the conventional cell.", "In DFT the crystal is stable at the wavevectors that were calculated, near the volume that zero-point motion gives it, and hasn't been tested elsewhere. The electrons are smeared by 0.25 eV, which can hide an instability that comes from states near the Fermi level. The crystal is stable throughout the zone in the learned potentials PET-OMAD, PET-MAD and PET-OMat, on structures that the potentials relaxed and DFT didn't. Left out are defects, melting and other changes of phase, and any anharmonicity beyond the modes' shift with strain."], "on_the_method": {"caveats": ["The wavevectors were chosen by the learned potentials PET-OMAD and PET-MAD, which give 11.4 and 13.8 × 10⁻⁶/K for the mean coefficient, on structures that the potentials relaxed and DFT didn't. In our tests such a set typically missed a denser one's mean coefficient by 1%, and one time in ten by 4%.", "For the middle third (133 cm⁻¹, 56% on Sb) those are 1.67 and 4.0, and for the highest (168 cm⁻¹, 65% on Y) 1.86 and 4.4. In our test, a finer set of wavevectors typically moved such a parameter by under 0.1, but by up to 0.4, and a frequency by up to 6%."]}}, "run_times": {"this_calculation": ["PBEsol single point, 19 runs: from 1 s (2 atoms, 6×6×6 k-mesh) to 23 s (8 atoms, 150 k-points) on 4 vCPUs, summing to 3.8 min.", "PBEsol relaxation, 2 runs (2 atoms): 5 s (12×12×12 k-mesh, 5 steps) and 6 s (15×15×15 k-mesh, 4 steps) on 4 vCPUs.", "The learned potential PET-OMAD, relaxation, and quasi-harmonic phonons in supercells (2-atom unit cell): 33 s on 4 vCPUs (AMD EPYC).", "The learned potential PET-MAD, relaxation, and quasi-harmonic phonons in supercells (2-atom unit cell): 37 s on 4 vCPUs (AMD EPYC).", "The learned potential PET-OMat, relaxation, and quasi-harmonic phonons in supercells (2-atom unit cell): 33 s on 4 vCPUs (AMD EPYC).", "Together these used 23 vCPU-minutes."]}}